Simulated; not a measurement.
{"formula": "SrTe", "space_group": "Fm-3m", "property": "the gap in a hybrid made for molecules, with unscreened exchange at long range", "method": {"name": "a long-range corrected hybrid, starting from the crystal as relaxed in r²SCAN+rVV10", "program": "dft", "settings": {"hybrid": "CAM-B3LYP"}, "run_in": "CAM-B3LYP", "as_run": ["The DFT code calculated the crystal as relaxed in r²SCAN+rVV10, with no atom moved, in CAM-B3LYP, which has 19% exact exchange at short range and 65% at long range, with parameters fitted to molecules."], "in_general": "CAM-B3LYP (Yanai et al., 2004) and LC-ωPBE (Vydrov and Scuseria, 2006) lack a crystal's screening. Spin–orbit coupling and zero-point motion are left out. Allowing for those, in our tests CAM-B3LYP's gaps were 1 to 3 eV too wide in semiconductors and main-group oxides, and LC-ωPBE's 4 to 5, reaching 5 and 7 with partly filled d shells. CAM-B3LYP was within about 1 eV in alkali halides and alkaline-earth fluorides. The DFT code gives the levels and the moments. Our own scripts find the band edges, taking levels between the k-mesh's points from a like hybrid of shorter range.", "caveats": ["Spin–orbit coupling, which is left out, may narrow this gap. In our tests on 257 tellurides, pooled over methods from PBE and r²SCAN to hybrids and G₀W₀, it took 0.2 eV off the gap in the median, and up to 0.6."]}, "notes": ["The DFT code calculated the crystal as relaxed in r²SCAN+rVV10, with no atom moved, in CAM-B3LYP, which has 19% exact exchange at short range and 65% at long range, with parameters fitted to molecules."], "values": {"band_gap_by_CAM-B3LYP_in_eV": 5.12}, "structure": {"cell": {"a": 6.666}, "sites": [["Sr", "4a", 0, 0, 0], ["Te", "4b", 0.5, 0.5, 0.5]], "relaxed_in": "r²SCAN+rVV10", "starting_structure": "a calculated one from the Materials Project"}, "notes_on_the_results": {"notes": ["Band gap (CAM-B3LYP): 5.12 eV, indirect, from Γ to X. The least direct gap is 6.05 eV, at X. Spin–orbit coupling, which is left out, may narrow this gap. In our tests on 257 tellurides, pooled over methods from PBE and r²SCAN to hybrids and G₀W₀, it took 0.2 eV off the gap in the median, and up to 0.6. r²SCAN+rVV10's own gap is 2.08 eV, and its least direct gap is 2.83 eV."]}, "run_times": {"this_calculation": ["CAM-B3LYP single point (2 atoms, 5×5×5 k-mesh): 4 s on 16 vCPUs (AMD EPYC).", "The DFT code, double-range-separated hybrid single point with band energies (2 atoms, 5×5×5 k-mesh, bands at 1 k-point): 5 s on 16 vCPUs (AMD EPYC).", "Together these used 2.4 vCPU-minutes."]}}